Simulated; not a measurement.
{"formula": "Cu2ZnGeSe4", "space_group": "I-42m", "property": "relaxed structure and ground state", "method": {"name": "rVV10", "program": "VASP 6.6.1", "in_general": "The crystal is relaxed with density functional theory in VASP, a plane-wave PAW code, using rVV10, a nonlocal van der Waals functional, with spin. DFT starts from a learned potential's guess (PET-MAD or PET-OMat) where that lies near the starting structure, and from the starting structure too where the guess goes far. A few collinear magnetic orders are tried wherever a moment survives, and the relaxation keeps the starting symmetry unless such an order lowers it. All this is at 0 K, for perfectly ordered crystals, without zero-point energy, spin–orbit coupling or a Hubbard U. VASP gives the energies, forces and stresses, and our own optimiser moves the atoms and the cell, with the stress corrected for the finite cutoff."}, "values": {"volume_Å3_per_atom": 23.09, "density_g_per_cm3": 5.22, "formation_energy_eV_per_atom": -0.328, "band_gap_eV": 0.0, "magnetic_order": "none"}, "structure": {"cell": {"a": 5.693, "c": 11.396}, "sites": [["Cu", "4d", 0, 0.5, 0.25], ["Zn", "2a", 0, 0, 0], ["Ge", "2b", 0, 0, 0.5], ["Se", "8i", 0.247, 0.247, 0.3696]], "relaxed_in": "rVV10", "starting_structure": "a calculated one from the Materials Project", "before_relaxation": {"space_group": "I-42m", "cell": {"a": 5.653, "c": 11.291}, "sites": [["Cu", "4d", 0, 0.5, 0.25], ["Zn", "2a", 0, 0, 0], ["Ge", "2b", 0, 0, 0.5], ["Se", "8i", 0.2456, 0.2456, 0.3699]]}}, "notes_on_the_results": {"notes": ["Relaxed Cu₂ZnGeSe₄: space group I-42m, 8 atoms in the primitive cell, 23.09 Å³ per atom, 5.22 g/cm³", "Neighbours: Cu has 4 Se at 2.43 Å [CuSe₄ tetrahedron]. Zn has 4 Se at 2.52 Å [ZnSe₄ tetrahedron]. Ge has 4 Se at 2.48 Å [GeSe₄ tetrahedron]. Se has 2 Cu at 2.43 Å, 1 Ge at 2.48 Å and 1 Zn at 2.52 Å.", "Formation energy: −0.328 eV per atom, from fcc Cu (space group Fm-3m), hcp Zn (space group P6_3/mmc), Ge (space group Fd-3m) and trigonal Se (space group P3_121).", "Magnetism: no moments. No lower state came from starting with parallel spins.", "Band gap (rVV10): none, as the valence and conduction bands overlap, by at least 0.17 eV. The density of states at the Fermi level, averaged over about 0.1 eV, is 0.06 per eV per atom."]}, "run_times": {"this_calculation": ["VASP, rVV10 single point, 4 runs (8 atoms): from 38 s (32 k-points, spin-polarised, light settings) to 79 s (245 k-points) on 16 vCPUs (AMD EPYC), summing to 3.5 min.", "The learned potential PET-OMat, finite-difference Hessian to precondition DFT's relaxation (8 atoms): 7 s on 4 vCPUs (Intel Xeon).", "VASP, rVV10 relaxation (8 atoms, 147 k-points, 3 steps): 1.8 min on 16 vCPUs (AMD EPYC).", "VASP, rVV10 single point with band energies (8 atoms, 245 k-points, bands at 247 k-points): 3.4 min on 16 vCPUs (AMD EPYC).", "Together these used 2.3 vCPU-hours."]}}